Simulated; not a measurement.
{"formula": "NdCu4Al8", "space_group": "I4/mmm", "property": "surface energy and work function", "of": {"face": "(1 0 1)", "terminations": ["half a plane of Al, with Al at 0.31 Å and Cu2Al2 at 0.98 Å beneath it as cut", "half a plane of Al, with NdCu2Al2 at 1.23 Å beneath it as cut"]}, "method": {"name": "r²SCAN on a slab", "program": "our DFT code", "known_error": "In our r²SCAN tests, work functions were 0.2 eV too low on average and up to 0.7 (37 faces of 16 crystals), and five elements' mean surface energies within 21% of measurement; compounds' are untested."}, "notes": ["The surface stress is rough: in our test on one face of a metal, it went from 0.8 to 1.9 N/m with the mesh and the thickness.", "The cut leaves half of one plane on each side, and a face that ends in a whole plane can have very different values.", "The cut breaks 22.3 Al–Al (2.75 to 3.17 Å), 17.9 Cu–Al (2.56 to 2.69 Å), 11.2 Nd–Al (3.07 to 3.22 Å), 4.5 Cu–Cu (2.56 Å) and 4.5 Nd–Cu (3.36 Å) bonds per nm², for the two new faces together.", "The slab's two sides differ, so its energy and stress are their means, and any pair of numbers is in the order of the terminations.", "The slab is bare and stoichiometric. A learned potential (PET-OMat) chose its cut and starting positions, from which r²SCAN relaxed it, with its middle held. A reconstruction may have been missed, and no other thickness was tried.", "The remaining notes are on the crystal's structure and ground state.", "Nd is calculated as trivalent, with its 4f electrons held in the core, so their moment and levels are left out. Its PAW file is pslibrary's, regenerated with an added f projector that was set by agreement with VASP."], "structure": {"cell": {"a": 8.794, "c": 5.126}, "sites": [["Nd", "2a", 0, 0, 0], ["Cu", "8f", 0.25, 0.25, 0.25], ["Al", "8i", 0.3493, 0, 0], ["Al", "8j", 0.2785, 0.5, 0]], "relaxed_in": "r²SCAN", "starting_structure": "a calculated one from the Materials Project", "slab": {"atoms": 78, "thickness_A": 13.3, "surface_cell": {"a": 6.73, "b": 13.45, "gamma": 98.3}}}, "values": {"mean_surface_energy_J_per_m2": 1.27, "work_function_eV": [4.34, 3.99], "mean_tensile_surface_stress_averaged_over_directions_N_per_m": 1.7, "outer_atoms_move_out_from_slab_middle_A": [{"Al": -0.07}, {"Al": -0.12}]}, "ground_state": {"method": "r²SCAN", "program": "our DFT code", "energy_above_hull_meV_per_atom": 0, "magnetic_order_without_4f_moments": "none"}, "notes_on_the_results": {"notes": ["Another cut of this face gives 1.22 J/m², as the mean of its two sides."]}, "run_times": {"this_property": ["The learned potential PET-OMat, first guess at the structure, which DFT may not use (13 atoms): 13 s on 4 vCPUs (AMD EPYC).", "The learned potential PET-OMat, screening and relaxations of candidate slabs, 3 runs (at most 112 atoms): from 52 s (1 face) to 4.0 min (12 faces) on 16 vCPUs, summing to 6.0 min.", "Our DFT code, r²SCAN relaxation in a fixed cell (39 atoms, 40 k-points, cell with vacuum, 5 steps): 7.6 min on 4 vCPUs (AMD EPYC 7R43).", "Our DFT code, r²SCAN relaxation in a fixed cell (78 atoms, 20 k-points, cell with vacuum, 7 steps): 10 s on one H100 GPU.", "Our DFT code, r²SCAN relaxation in a fixed cell, 4 runs (cell with vacuum): from 31 s (39 atoms, 36 k-points, 4 steps) to 2.4 min (78 atoms, 18 k-points, 6 steps) on 16 vCPUs, summing to 4.3 min.", "Our DFT code, r²SCAN single point, 4 runs: from 42 s (13 atoms, 11×11×11 k-mesh) to 5.5 min (39 atoms, 77 k-points, cell with vacuum) on 4 vCPUs (Intel Xeon), summing to 12 min.", "Our DFT code, r²SCAN single point, 7 runs: from 22 s (26 atoms, 121 k-points, cell with vacuum) to 5.8 min (78 atoms, 42 k-points, cell with vacuum) on 16 vCPUs, summing to 14 min.", "Our DFT code, r²SCAN single point (26 atoms, 630 k-points): 6 s on one H100 GPU.", "Together these used 7.8 vCPU-hours and 16 s of an H100.", "These runs were for 6 cuts of its faces together."]}}